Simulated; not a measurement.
{"material": "amorphous SiO₂/largely crystalline HfO₂ with an oxide layer of 50% Ca and 50% La", "family": "dipole layers between amorphous silica and largely crystalline hafnia", "design": {"dopant": "Ca", "codopant": "La", "share": 50}, "added_cations_1e14_per_cm2": {"Ca": 3.63, "La": 3.63}, "method": "Learned potentials made this structure. NEP89 quenched the two films, and PET-MAD relaxed them, and then, with every mass set to 25 u, melted the middle of the stack at 5000 K, held it at 3200 K for 4.5 ps, cooled it to 1400 K in 9 ps and then to 100 K, and relaxed it. r²SCAN at 500 eV (PAW, Γ point, dipole correction) then relaxed it for up to 12 steps, towards 0.12 eV/Å. Atoms tagged 0 stayed where the potentials put them, and those tagged 2 moved as one body. The undoped stacks' and crystalline oxides' values were calculated beforehand in the DFT code, with the same PAW files. A threshold shift is the vacuum step of a blank, which is the same stack with a layer of HfO₂, less this stack's.", "check_against_measurements": "This method missed its check: for six elements, differences between mean shifts were 0.32 V off, where 0.25 was allowed and predicting no change gives 0.44. That supports a large change's direction, and not its size. The other quantities are unchecked. No measured shift was compared for Ca.", "limits": "There is no silicon channel, gate metal or fixed charge, and the layer was put at the interface by hand. The potentials have no explicit long-range electrostatics. PET-MAD's energies favour large dipoles more than r²SCAN's do, so it probably exaggerates differences between layers. The slab's free faces can set its gap. The melt's height is fixed by an assumed volume for each oxide, which the added thickness mostly repeats.", "note": "This is one small glass. Its step scatters from glass to glass by 0.6 to 1.2 V, depending on the layer, so only the mean of many is a prediction. A state's shares are as the DFT code divides it among the atoms, and another division would give other shares.", "zero_of_the_shifts": "The blank only adds HfO₂ to HfO₂, which should shift nothing, yet its vacuum step lies 0.26 ± 0.05 V from that of the stack with no layer, for an unknown cause. So the zero of these shifts is unsure by about that much, and those from the blank were mostly more negative than the measured ones.", "threshold_shift_of_all_cells_V": {"mean": -0.722, "standard_error": 0.076, "cells": 127, "mean_from_the_stack_with_no_layer": -0.454}, "r2SCAN": {"vacuum_step_hafnia_less_silica_eV": -0.27, "slab_gap_eV": 4.184, "highest_filled_state_shares": {"O": 0.94, "Si": 0.0, "Hf": 0.04, "Ca": 0.0, "La": 0.02}, "lowest_empty_state_shares": {"O": 0.6, "Si": 0.13, "Hf": 0.08, "Ca": 0.03, "La": 0.17}, "threshold_shift_V": -0.784, "largest_force_left_eV_per_angstrom": 0.119, "dopants": {"Ca": {"effective_coordination_number": 5.24, "oxygen_bond_angstrom": 2.383, "share_of_its_oxygens_on_Si": 0.68, "share_of_its_oxygens_on_Hf": 0.5}, "La": {"effective_coordination_number": 5.14, "oxygen_bond_angstrom": 2.384, "share_of_its_oxygens_on_Si": 0.45, "share_of_its_oxygens_on_Hf": 0.6}}, "Si_O_Si_bridges": 41, "oxygens_on_one_Si": 15, "O_O_bonds": 0}, "structure_from_the_learned_potentials": {"cell_angstrom": [10.5, 10.5, 29.0], "elements": "O Si O O O Si Si Si Si O O Si O O Si O O Si O O O Si O O O O O Si Si Si O O O O O Si O Si O Si O O O Si Si O O O Si Si O O Si O Si O O O O O O Si O O Si O O O O O O Si Hf O O Hf O Hf O Hf O O Hf O Hf O O O O O Hf Hf Hf O O Hf O O O Hf O Hf O Hf O O O O Hf Hf Hf Hf O Hf O O O Hf O O O O O Hf O Hf O O O O Hf O O O O Hf O O O O O Hf O O O O O O Ca O Ca La O Ca La O O La La O Ca O", "tags": "000101101000011110101101111000110100010111000001100111101000011001010111222211211122221111112221221122221111221112222112212122111112211121222211111111111111111111", "positions_angstrom": [[9.705, 2.914, 5.254], [5.353, 4.503, 6.665], [2.316, 9.972, 5.778], [5.896, 3.801, 10.647], [0.91, 6.389, 7.594], [8.963, 9.184, 14.597], [2.818, 8.116, 13.907], [0.956, 6.766, 5.995], [1.527, 8.604, 11.006], [6.154, 0.969, 7.86], [7.594, 1.298, 5.692], [10.492, 2.656, 8.404], [0.578, 3.699, 7.308], [8.157, 8.308, 10.293], [4.966, 2.53, 11.101], [1.774, 7.413, 9.96], [5.767, 9.5, 12.592], [9.18, 1.547, 6.03], [5.636, 10.122, 9.984], [6.654, 5.392, 6.285], [2.187, 2.407, 14.096], [6.335, 10.456, 11.454], [1.204, 1.643, 8.782], [9.874, 4.631, 14.481], [8.564, 5.544, 16.519], [5.966, 1.498, 11.805], [9.499, 6.056, 9.883], [7.882, 5.614, 7.291], [3.874, 9.891, 6.315], [2.011, 6.292, 8.78], [8.074, 10.429, 15.173], [6.736, 6.162, 10.128], [5.508, 2.968, 6.148], [4.154, 4.152, 14.879], [10.183, 0.298, 5.681], [0.75, 9.684, 6.244], [4.953, 0.424, 5.612], [8.139, 6.895, 9.561], [9.308, 1.839, 7.629], [3.727, 2.876, 13.926], [1.882, 10.018, 10.281], [3.962, 3.037, 12.279], [0.666, 5.363, 5.172], [6.073, 1.426, 6.294], [3.725, 6.947, 6.477], [9.153, 5.271, 6.446], [5.13, 4.514, 8.286], [1.581, 4.962, 9.595], [0.082, 4.878, 10.315], [10.303, 4.247, 5.987], [4.221, 5.457, 6.02], [10.031, 3.42, 9.774], [0.828, 0.11, 9.194], [9.861, 10.489, 9.886], [6.309, 4.716, 9.41], [3.804, 10.355, 7.879], [0.208, 4.914, 11.902], [2.442, 7.147, 5.541], [4.506, 8.368, 6.24], [0.769, 9.697, 7.877], [0.193, 8.203, 5.778], [9.108, 9.469, 10.941], [7.984, 0.005, 11.489], [7.91, 7.113, 7.941], [4.909, 0.551, 8.829], [10.438, 8.616, 11.461], [7.689, 4.542, 8.512], [4.35, 1.834, 9.737], [3.37, 6.848, 8.074], [0.066, 9.459, 14.728], [8.55, 8.495, 13.169], [8.377, 4.77, 15.081], [0.928, 6.52, 23.39], [0.92, 2.518, 21.821], [0.928, 5.043, 22.006], [4.426, 1.266, 23.402], [9.788, 2.795, 17.793], [4.186, 8.386, 18.993], [2.678, 5.369, 23.822], [0.928, 2.944, 19.515], [2.664, 7.538, 17.828], [2.304, 1.437, 19.409], [6.176, 3.929, 22.296], [6.178, 0.117, 23.828], [0.925, 1.262, 23.401], [7.924, 10.296, 22.007], [2.515, 9.038, 20.123], [5.835, 3.696, 20.273], [6.329, 1.265, 16.669], [0.88, 10.028, 17.598], [8.574, 1.632, 16.389], [6.484, 10.252, 18.3], [7.927, 6.518, 23.392], [4.423, 7.766, 21.814], [0.926, 10.298, 22.0], [9.254, 4.838, 18.322], [2.675, 2.559, 23.776], [7.922, 2.519, 21.816], [0.855, 4.688, 18.373], [7.118, 7.246, 16.592], [6.179, 7.809, 23.769], [7.926, 1.267, 23.4], [4.427, 10.294, 22.013], [2.676, 3.927, 22.3], [7.926, 8.655, 17.876], [5.805, 5.362, 16.725], [4.473, 6.392, 19.312], [10.124, 1.768, 15.139], [6.176, 9.181, 22.297], [9.675, 9.183, 22.286], [5.594, 3.12, 16.149], [4.458, 1.989, 19.654], [6.402, 1.258, 19.754], [4.427, 6.514, 23.397], [2.67, 7.812, 23.767], [9.669, 2.563, 23.778], [7.922, 7.769, 21.807], [0.935, 10.302, 19.53], [8.873, 7.85, 15.601], [9.677, 5.374, 23.82], [4.426, 5.042, 22.007], [4.658, 3.186, 17.966], [9.677, 7.814, 23.757], [5.777, 4.972, 18.795], [4.423, 2.515, 21.817], [2.675, 9.18, 22.292], [7.434, 6.144, 18.922], [10.157, 1.328, 19.932], [8.325, 0.685, 18.176], [6.351, 8.913, 19.997], [8.273, 7.867, 19.667], [9.678, 0.119, 23.818], [6.177, 5.367, 23.82], [1.721, 7.167, 14.726], [2.591, 3.957, 20.215], [8.258, 2.171, 19.601], [2.672, 0.117, 23.821], [9.938, 6.77, 18.892], [7.926, 5.046, 22.004], [0.929, 7.768, 21.803], [6.173, 2.56, 23.771], [9.674, 3.931, 22.301], [4.476, 0.076, 18.75], [9.784, 9.14, 20.173], [2.278, 8.401, 12.384], [5.454, 8.518, 17.414], [4.753, 1.839, 14.672], [7.626, 3.311, 15.438], [5.481, 10.137, 14.864], [3.142, 9.468, 14.735], [1.543, 0.496, 15.514], [6.297, 7.236, 12.905], [7.503, 3.594, 18.299], [10.268, 6.769, 13.334], [0.524, 7.947, 16.713], [9.566, 3.882, 20.191], [4.093, 7.129, 13.727], [1.812, 6.272, 19.767], [0.108, 2.88, 13.305], [7.49, 5.608, 14.06], [3.873, 6.289, 15.841], [6.234, 7.957, 15.051]]}, "structure_after_r2SCAN": {"cell_angstrom": [10.5, 10.5, 29.0], "elements": "O Si O O O Si Si Si Si O O Si O O Si O O Si O O O Si O O O O O Si Si Si O O O O O Si O Si O Si O O O Si Si O O O Si Si O O Si O Si O O O O O O Si O O Si O O O O O O Si Hf O O Hf O Hf O Hf O O Hf O Hf O O O O O Hf Hf Hf O O Hf O O O Hf O Hf O Hf O O O O Hf Hf Hf Hf O Hf O O O Hf O O O O O Hf O Hf O O O O Hf O O O O Hf O O O O O Hf O O O O O O Ca O Ca La O Ca La O O La La O Ca O", "tags": "000101101000011110101101111000110100010111000001100111101000011001010111222211211122221111112221221122221111221112222112212122111112211121222211111111111111111111", "positions_angstrom": [[9.705, 2.914, 5.254], [5.353, 4.503, 6.665], [2.316, 9.972, 5.778], [5.941, 3.768, 10.628], [0.91, 6.389, 7.594], [9.063, 9.238, 14.372], [2.79, 8.021, 13.824], [0.956, 6.766, 5.995], [1.627, 8.581, 10.967], [6.154, 0.969, 7.86], [7.594, 1.298, 5.692], [10.492, 2.656, 8.404], [0.578, 3.699, 7.308], [8.199, 8.28, 10.338], [4.955, 2.519, 11.039], [1.91, 7.339, 9.996], [5.788, 9.402, 12.457], [9.18, 1.547, 6.03], [5.573, 10.073, 9.935], [6.654, 5.392, 6.285], [2.147, 2.271, 13.88], [6.321, 10.434, 11.366], [1.204, 1.643, 8.782], [9.825, 4.471, 14.175], [8.582, 5.433, 16.177], [5.867, 1.443, 11.78], [9.514, 6.04, 9.827], [7.882, 5.614, 7.291], [3.874, 9.891, 6.315], [2.011, 6.292, 8.78], [8.094, 10.347, 15.03], [6.74, 6.16, 10.098], [5.508, 2.968, 6.148], [4.088, 4.024, 14.738], [10.183, 0.298, 5.681], [0.75, 9.684, 6.244], [4.953, 0.424, 5.612], [8.163, 6.915, 9.556], [9.308, 1.839, 7.629], [3.664, 2.782, 13.76], [1.989, 9.976, 10.203], [3.918, 3.077, 12.147], [0.666, 5.363, 5.172], [6.073, 1.426, 6.294], [3.725, 6.947, 6.477], [9.153, 5.271, 6.446], [5.13, 4.514, 8.286], [1.587, 4.922, 9.519], [0.098, 4.871, 10.244], [10.303, 4.247, 5.987], [4.221, 5.457, 6.02], [10.002, 3.414, 9.752], [0.839, 0.093, 9.234], [9.982, 10.488, 10.117], [6.32, 4.702, 9.4], [3.804, 10.355, 7.879], [0.268, 4.882, 11.811], [2.442, 7.147, 5.541], [4.506, 8.368, 6.24], [0.769, 9.697, 7.877], [0.193, 8.203, 5.778], [9.117, 9.403, 11.176], [7.922, 0.083, 11.267], [7.91, 7.113, 7.941], [4.909, 0.551, 8.829], [10.564, 8.459, 11.364], [7.689, 4.542, 8.512], [4.345, 1.855, 9.67], [3.37, 6.848, 8.074], [0.143, 9.484, 14.572], [8.75, 8.863, 12.795], [8.34, 4.663, 14.736], [1.042, 6.318, 23.036], [1.033, 2.316, 21.468], [1.041, 4.841, 21.652], [4.54, 1.064, 23.048], [9.976, 2.655, 17.423], [4.273, 8.262, 18.629], [2.791, 5.167, 23.468], [1.02, 2.782, 19.153], [2.723, 7.366, 17.502], [2.398, 1.271, 19.094], [6.289, 3.727, 21.942], [6.291, -0.084, 23.474], [1.038, 1.061, 23.047], [8.037, 10.094, 21.653], [2.62, 8.863, 19.782], [6.066, 3.498, 19.905], [6.336, 1.142, 16.406], [0.955, 9.924, 17.352], [8.587, 1.628, 16.149], [6.595, 10.097, 17.956], [8.04, 6.317, 23.038], [4.536, 7.564, 21.46], [1.04, 10.096, 21.646], [9.377, 4.669, 17.946], [2.788, 2.358, 23.422], [8.035, 2.317, 21.462], [0.972, 4.541, 18.024], [7.164, 7.126, 16.173], [6.292, 7.607, 23.416], [8.039, 1.065, 23.046], [4.54, 10.092, 21.659], [2.79, 3.725, 21.946], [8.035, 8.438, 17.506], [5.873, 5.28, 16.423], [4.57, 6.237, 18.938], [10.068, 1.672, 14.82], [6.289, 8.979, 21.944], [9.789, 8.982, 21.932], [5.616, 2.975, 15.873], [4.537, 1.81, 19.328], [6.473, 1.051, 19.442], [4.54, 6.312, 23.043], [2.783, 7.61, 23.413], [9.782, 2.361, 23.424], [8.035, 7.567, 21.453], [1.013, 10.163, 19.269], [8.94, 7.739, 15.092], [9.791, 5.172, 23.466], [4.539, 4.841, 21.653], [4.715, 3.071, 17.692], [9.79, 7.612, 23.403], [5.876, 4.831, 18.472], [4.536, 2.313, 21.463], [2.788, 8.978, 21.938], [7.587, 5.868, 18.69], [10.222, 1.191, 19.593], [8.409, 0.543, 17.866], [6.45, 8.712, 19.629], [8.364, 7.658, 19.315], [9.791, -0.083, 23.464], [6.29, 5.165, 23.466], [1.611, 7.068, 14.482], [2.712, 3.773, 19.862], [8.293, 2.018, 19.301], [2.785, -0.085, 23.467], [10.044, 6.609, 18.493], [8.039, 4.844, 21.65], [1.042, 7.566, 21.449], [6.286, 2.358, 23.417], [9.788, 3.729, 21.947], [4.559, -0.096, 18.41], [9.875, 8.944, 19.822], [2.479, 8.481, 12.296], [5.54, 8.39, 17.041], [4.693, 1.714, 14.453], [7.564, 3.224, 15.039], [5.427, 10.016, 14.706], [3.128, 9.308, 14.731], [1.569, 0.485, 15.351], [6.058, 7.099, 12.645], [7.632, 3.31, 17.799], [10.195, 6.647, 13.18], [0.518, 7.888, 16.477], [9.639, 3.729, 19.818], [4.027, 6.969, 13.681], [1.932, 6.107, 19.433], [0.08, 2.724, 12.973], [7.521, 5.599, 13.729], [3.763, 6.064, 15.754], [6.334, 7.932, 14.67]]}, "run_times": ["melt and quench of 2 cells with the learned potential PET-MAD, 64 runs (162 atoms): 2,109 to 5,651 s each on 4 vCPUs (AMD EPYC, Intel Xeon).", "r²SCAN relaxation, 128 runs (162 atoms): 99 to 1,797 s each on 16 vCPUs (AMD EPYC, Intel Xeon).", "HSE06 single point, 4 runs (162 atoms): 420 to 709 s each on 16 vCPUs (AMD EPYC)."]}